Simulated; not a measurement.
{"material": "amorphous Fe₆₈P₁₉B₁₃", "nominal_atomic_percent": {"B": 13.0, "Fe": 68.0, "P": 19.0}, "how_its_cells_were_made": "The learned potential PET-OMat-S 1.0 cooled 4 melts of about 100 atoms (starting temperature 2300 to 2600 K) at 64 to 70 K/ps, with its pressure corrected to DFT's, to 45% of their starting temperature, and then to 300 K in a few ps. VASP, in r²SCAN at one k-point, with collinear spin from a ferromagnetic start, then relaxed each glass's atoms and volume at 0 K. So fast a quench leaves more disorder than a real glass has, and the composition may really crystallise or unmix.", "cell": "Number 1 of 4. One cell's values scatter about the glass's.", "atoms_in_the_cell": {"B": 13, "Fe": 68, "P": 19}, "structure": {"method": "A learned potential's quench, relaxed in r²SCAN by VASP.", "cubic_cell_side_angstrom": 10.294, "positions_angstrom": {"B": [[1.1, 7.76, 7.79], [3.39, 6.32, 2.8], [0.14, 9.23, 8.04], [9.6, 7.74, 7.95], [1.8, 9.27, 0.24], [4.04, 7.92, 8.59], [2.63, 9.48, 1.7], [1.61, 0.79, 5.3], [6.2, 5.46, 3.91], [2.58, 0.57, 6.78], [10.18, 0.74, 3.06], [3.63, 1.17, 8.01], [8.22, 7.96, 0.72]], "Fe": [[2.19, 7.15, 4.35], [8.49, 6.53, 9.54], [0.57, 3.75, 1.63], [7.12, 9.75, 0.9], [4.05, 8.93, 0.23], [9.48, 6.74, 1.76], [1.66, 9.72, 3.53], [9.33, 4.71, 5.78], [8.1, 0.64, 3.61], [2.26, 9.35, 8.47], [5.0, 2.8, 0.36], [8.45, 9.05, 9.25], [2.95, 2.95, 1.59], [4.42, 5.86, 8.5], [1.82, 2.17, 8.06], [1.68, 5.03, 6.05], [1.28, 0.81, 1.54], [8.8, 4.5, 0.51], [9.0, 2.2, 2.03], [5.48, 0.83, 9.0], [1.78, 9.06, 6.01], [5.24, 3.71, 4.82], [0.25, 8.04, 9.89], [2.3, 5.32, 1.46], [3.92, 8.34, 2.94], [6.11, 7.8, 9.52], [1.76, 4.32, 9.36], [8.67, 9.41, 6.88], [3.69, 0.67, 2.43], [0.16, 7.14, 5.81], [7.47, 2.93, 6.19], [4.87, 4.68, 2.45], [4.29, 6.05, 4.69], [5.78, 2.19, 2.64], [3.69, 0.32, 4.88], [4.32, 9.58, 7.3], [0.65, 2.7, 5.67], [7.99, 1.2, 8.08], [2.54, 4.42, 3.8], [4.42, 6.63, 0.94], [9.7, 2.61, 9.43], [6.22, 4.82, 9.99], [1.74, 7.62, 1.73], [6.19, 9.7, 5.57], [3.17, 0.85, 10.09], [6.11, 7.55, 4.17], [5.84, 9.95, 3.15], [4.08, 3.22, 8.42], [2.39, 7.01, 9.53], [1.49, 1.99, 3.61], [5.33, 1.62, 6.71], [0.47, 5.65, 3.61], [7.98, 8.42, 2.86], [6.63, 5.3, 5.93], [7.35, 2.36, 10.2], [9.7, 9.54, 1.63], [8.22, 4.27, 8.13], [7.03, 6.0, 1.9], [0.41, 0.62, 7.02], [9.86, 9.7, 4.68], [7.54, 3.75, 3.81], [5.46, 7.49, 6.9], [8.3, 6.13, 4.11], [0.27, 5.9, 8.11], [3.12, 2.57, 5.98], [0.45, 0.31, 9.57], [8.31, 6.73, 6.82], [2.88, 7.01, 6.95]], "P": [[8.94, 1.2, 5.87], [8.01, 8.23, 5.18], [3.78, 2.49, 3.71], [6.34, 2.96, 8.31], [6.62, 9.51, 7.86], [0.15, 7.91, 3.46], [3.97, 4.7, 6.53], [9.96, 3.53, 3.78], [1.46, 2.33, 10.27], [0.46, 5.8, 0.17], [8.79, 0.75, 0.15], [6.31, 1.59, 4.67], [4.07, 8.36, 5.22], [6.7, 6.02, 8.17], [0.16, 3.73, 7.59], [5.33, 0.71, 0.97], [3.81, 4.66, 10.29], [6.97, 3.72, 1.59], [5.91, 8.03, 1.77]]}}, "density": {"method": "The volume that VASP's r²SCAN gave after the learned potential's quench.", "known_error": "Against 31 measured amorphous metals it was 3% high on average, and its root-mean-square error in a change was 9%.", "g_per_cm3": 6.89}}